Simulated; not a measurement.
{"formula": "CsAtF2", "space_group": "R-3m", "property": "refractive index and optical absorption", "method": {"name": "r²SCAN with spin–orbit coupling, by independent particles, with the shift that would give HSE06's gap without the coupling, and without excitons, local fields or phonons", "program": "dft", "known_error": "In our tests it missed 15 measured gaps of compounds of Tl, Pb or Bi by 0.4 eV on average, mostly too low, and eight refractive indices were 4% too high."}, "notes": ["Each transition is smeared by 0.1 eV, which limits how well an onset is placed.", "The onsets rest on HSE06's gap, which is too narrow in such halides, and leave out excitons, which lower a real edge and so take back part of that error. In our tests on five, that gap lay from 1.5 eV under the measured edge of absorption to 0.3 above it.", "The remaining notes are on the crystal's structure and ground state.", "Nearly all the compounds of At from which the hull is built are copies of like elements' compounds, so a missing competing phase is likelier than usual.", "Spin–orbit coupling, left out unless a result names it, is strong in At. In our r²SCAN tests it raised four astatides' formation energies by 0.2 eV per At atom, lowered KAtF₄'s by as much, and narrowed the astatides' gaps by up to 0.9 eV.", "The gap of a halide in r²SCAN is typically 25 to 35% too narrow, by our tests.", "With spin–orbit coupling a gap in r²SCAN is usually too narrow, so it needn't be nearer the real one than the gap without."], "values": {"refractive_index_at_long_wavelengths": 1.61, "electronic_permittivity": 2.59, "refractive_index_at_589_nm": 1.64, "refractive_index_at_589_nm_by_polarisation": {"across c": 1.6, "along c": 1.72}, "birefringence_at_long_wavelengths": 0.119, "birefringence_at_589_nm": 0.119, "abbe_number": null, "onset_of_direct_absorption_at_1_per_μm_eV": 3.38, "onset_above_band_gap_eV": 0.71, "onset_of_direct_absorption_at_10_per_μm_eV": 5.9, "direct_absorption_at_589_nm_per_μm": 0, "efficiency_of_an_ideal_solar_cell_0.5_μm_thick_by_direct_absorption_percent": 2.9}, "structure": {"cell": {"a": 4.901, "c": 19.593}, "sites": [["Cs", "3a", 0, 0, 0], ["At", "3b", 0, 0, 0.5], ["F", "6c", 0, 0, 0.3882]], "relaxed_in": "r²SCAN", "starting_structure": "a guess, made by putting other elements into another crystal's structure, with its cell estimated from like compounds, by learned potentials and a fit to DFT's volumes"}, "ground_state": {"method": "r²SCAN", "program": "dft", "energy_above_hull_meV_per_atom": 4, "magnetic_order": "none"}, "notes_on_the_results": {"notes": ["Every transition is moved up by 0.82 eV, which without the coupling would make the least direct gap 3.27 eV, as in HSE06. The coupling narrows r²SCAN's least direct gap by 0.59 eV, to 1.86 eV, which the shift makes 2.68 eV. It narrows r²SCAN's band gap by 0.58 eV, and the same change turns the 3.24 eV in HSE06 into 2.67 eV.", "Direct absorption that is under 1 per μm, but can still matter in a thick piece, begins at the least direct gap of 2.68 eV.", "Some polarisation reaches 1 per μm at 3.22 eV, and at 6.40 eV all of them do, a spread of 3.18 eV. By axis, it is first reached at 3.22 eV across c and 6.40 eV along c.", "Up to 10 eV, the mean ε₂, smoothed by 0.1 eV, has a peak of 8.1 at 7.2 eV.", "The mean index rises by 0.0279 from 656 to 486 nm, for an Abbe number of 23.1, which doesn't count, since the crystal absorbs at or near those wavelengths.", "Sunlight (AM1.5G) offers 4.3 mA/cm² above the band gap of 2.67 eV, of which a film 500 nm thick on a mirror, with no reflection at its front, absorbs 1.3. With only the radiative loss of a perfect absorber with that gap, a film's efficiency would be 2.9%.", "Without the coupling, by the same functional and shift, absorption would reach 1 per μm at 5.13 eV, which is 1.89 eV above its band gap of 3.24 eV; the spread between polarisations would be 1.26 eV; the index at 589 nm would be 1.64; the Abbe number would be 32.0; a film's efficiency would be 0.2%."]}, "run_times": {"this_property": ["r²SCAN single point (4 atoms, 108 k-points): 4 s on 4 vCPUs (AMD EPYC).", "HSE06 single point with band energies (4 atoms, 108 k-points, bands at 2 k-points): 14 s on 16 vCPUs (AMD EPYC).", "r²SCAN+SOC single point with band energies (4 atoms, 108 k-points, with a search for the band edges over many further k-points): 17 s on 16 vCPUs (AMD EPYC).", "r²SCAN+SOC single point with independent-particle optics (4 atoms, 196 k-points, 24,500-point k-mesh for the optics, 48 empty bands): 11 min on 32 vCPUs (AMD EPYC).", "r²SCAN single point with independent-particle optics (4 atoms, 196 k-points, 24,500-point k-mesh for the optics, 24 empty bands): 2.0 min on 16 vCPUs (AMD EPYC).", "r²SCAN single point with independent-particle optics (4 atoms, 196 k-points, 24 empty bands, k·p interpolation between the k-points): 43 s on 4 vCPUs (AMD EPYC).", "Together these used 6.4 vCPU-hours."]}}